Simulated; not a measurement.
{"formula": "AlSb", "crystal": "AlSb", "space_group": "F-43m", "property": "how much a point defect lowers the lattice thermal conductivity", "of": {"defect": "Mn on Al's site", "site": "4a (0, 0, 0)", "charge": -1, "unpaired_electrons": 5, "guest's_distance_from_that_site_in_r²SCAN_Å": 0.0, "masses_amu": {"Mn": 54.9, "Al": 27.0}, "1e20_per_cm3_as_percent_of_the_atoms": 0.3}, "series": ["Defects on Al's site in AlSb, at a charge of −1, as scatterers of heat", "Mn on Al's site in AlSb, at each charge, as a scatterer of heat", "Mn on Al's site in different crystals, at a charge of −1, as a scatterer of heat"], "method": {"programs": "VASP 6.6.1 for the forces, phono3py 4.13 for three-phonon scattering and the Boltzmann equation, FourPhonon 1.3 for four-phonon scattering, and our own scripts for the sum over the three lowest branches, isotope scattering (by Tamura's formula), relaxations, force constants and T-matrix", "steps": ["The defect's spin and starting structure were taken from a separate search of ours in VASP, among several structures. By that search's energies in r²SCAN+rVV10, set against HSE06's band edges, this is its stable charge for Fermi levels from 0.24 to 1.76 eV above the valence-band top, in a gap of 1.76 eV.", "It was relaxed in r²SCAN in supercells of 64 and 216 sites, and from r²SCAN's structure in HSE06 and in PBEsol in 64, each at that method's own lattice constants, in a uniform background charge, with its spin held. Since one k-point can distort a defect in the small supercell, r²SCAN relaxed it there with 4 symmetric ones, and the force that one alone then leaves was taken out of the other two methods' relaxations. Its distances and stretching constants are given for the large supercell in r²SCAN, and for the small one in the other two. ", "In each of those, force constants were calculated for the guest and its first neighbours, and for any far-moved or spin-bearing atoms and their neighbours, by moves of ±0.02 Å, with symmetry used for equivalent atoms. In r²SCAN's small supercell that was done for the nearest 17 atoms, out to about the second neighbours, and every method takes the outer ones' part from there. HSE06 and PBEsol take the change from the small supercell to the large one from r²SCAN. Further out, to about 12 Å, the change in the force constants comes from the defect's strain and the pure crystal's third-order constants.", "Each phonon's rate of scattering is the T-matrix's, which holds to all orders for one defect in an endless crystal (after Mingo and others, 2010). It's averaged over the defect's orientations, multiplied by the concentration, and added to the phonon's other rates. A rate that is given for a frequency is a weighted mean over the phonons within about 12% of it, each scaled to it as the fourth power (or within about 20% and as the square, for the pure crystal's). So near a sharp resonance it can be far from the rate at that very frequency. Mass and bonds interfere, so their separate parts don't add up to the whole. A resonance here is a frequency at which one scattering channel's phase shift rises through an odd multiple of π/2, where that channel scatters as strongly as it can. It may be sharp or very broad, and is counted only if the shift goes on by at least 0.1π before it falls back. The shifts are found with the crystal's spectrum smoothed over about 0.2% of its highest frequency, so a resonance that needs a sharper feature of that spectrum, such as a flat band's edge, isn't counted. In 200 tests on coarser grids of frequencies and wavevectors, 96% gave the same result within 3%. In the others the lowest resonance moved by up to 60%, or was found on only one grid.", "The pure crystal was relaxed in each method, at 0 K and with no thermal expansion. HSE06's was relaxed in r²SCAN with the hybrid's change in the forces and stress added, as found in a supercell of 64 atoms.", "Its harmonic force constants come from moving each atom by ±0.02 Å, in r²SCAN in a supercell of 216 atoms. HSE06's and PBEsol's are those, plus the method's own difference from r²SCAN in 64 atoms. Each supercell has one k-point, away from Γ, and a cutoff of 420 eV. The dipoles' long-range part has VASP's Born charges in PBEsol, and the electronic permittivity in r²SCAN from our DFT code. It's multiplied by 1.05 in HSE06 and 0.91 in PBEsol, as fitted to their distant force constants.", "Its third- and fourth-order constants were fitted to the forces in small, randomly shaken supercells, in r²SCAN and in PBEsol. HSE06 has no fit of its own. It takes r²SCAN's, with the third order multiplied by 1.04, the ratio of the two methods' cubic forces in one shaken supercell.", "The conductivity is the lattice's alone, with three-phonon, four-phonon and natural isotope scattering, and is a mean over directions unless one is named. Relaxation times were summed over a mesh of 29,791 wavevectors, except in the three lowest branches, which our own script summed over 6,000 distinct ones that crowd towards Γ. There the three- and four-phonon rates are interpolated, with the three-phonon ones near Γ calculated on meshes two and four times as fine. For longer waves than were calculated, both are taken to fall as the square of the frequency. What the full solution of the Boltzmann equation adds to the relaxation times' result was taken from a mesh of 9,261 wavevectors, and the tunnelling between branches was added."], "known_error": "This method missed our pass mark against measurements at 300 K. For 11 impurities that give few free carriers, r²SCAN's added thermal resistivity is typically off by a factor of 1.6, either way, where the mark was 1.5. The worst three are off by 2.5 to 3, and the conductivity itself typically by 22%. Of 21 pairs of their samples that differ clearly, 15 are in the right order. A twelfth impurity gave no result. It's much worse for dopants that give free carriers. For five in Si, 3C-SiC and GaN, the measured added resistivity is typically four times r²SCAN's, and can be far more, probably because the carriers' own scattering is left out. So these values aren't those of a crystal with that many free carriers. The change in the force constants is cut off beyond the nearest atoms, in every method alike. Against r²SCAN's own forces for a frozen sound wave, on ten dopants, that put the bonds' part of the scattering off by about 10% in the middle of the acoustic band, and by a typical factor of 1.5 (2.7 at worst) at the lowest frequencies tested, either way. Against published calculations of 12 defects, r²SCAN's added resistivity is within 40% for nine. For three shallow dopants it's about two to four times smaller than theirs, which we haven't explained."}, "results": {"r²SCAN": {"mean_conductivity_at_300_K_without_free_carriers_W_per_m_K": {"pure": 62.6, "1e17 per cm³": 62.5, "1e18 per cm³": 61.5, "1e19 per cm³": 54.2, "1e20 per cm³": 31.6, "1e21 per cm³": 12.2}, "defects_per_cm3_that_lower_it_by": {"a tenth": 6.9e+18, "half": 1e+20}, "with_1e20_defects_per_cm3": {"fall_at_300_K_percent": 50, "added_thermal_resistivity_at_300_K_m_K_per_kW": 16, "conductivity_at_300_K_with_part_of_the_scattering_W_per_m_K": {"the change of mass alone": 54.6, "the change of the bonds alone": 34.1}, "other_conductivities_W_per_m_K": {"at 200 K": {"pure": 104, "with_defects": 43.6}, "at 400 K": {"pure": 42.9, "with_defects": 24.8}, "at 600 K": {"pure": 25.1, "with_defects": 17.2}, "with boundaries that limit free paths to 20 nm, at 300 K": {"pure": 6.33, "with_defects": 4.76}, "with boundaries that limit free paths to 100 nm, at 300 K": {"pure": 17.9, "with_defects": 10.5}, "with boundaries that limit free paths to 1000 nm, at 300 K": {"pure": 42.6, "with_defects": 20.5}}, "below_which_half_of_the_heat_is_carried_by_relaxation_times_at_300_K": {"frequency_THz": {"pure": 1.9}, "free_path_nm": {"pure": 350}}, "mean_scattering_rates_of_phonons_at_300_K_per_ns": {"0.5 THz": {"by_the_defects": 0.043, "by_their_mass_alone": 0.0037, "by_their_bonds_alone": 0.039, "in_the_pure_crystal": 1.5}, "1 THz": {"by_the_defects": 1.1, "by_their_mass_alone": 0.08, "by_their_bonds_alone": 0.88, "in_the_pure_crystal": 2.8}, "1.5 THz": {"by_the_defects": 38, "by_their_mass_alone": 1.0, "by_their_bonds_alone": 17, "in_the_pure_crystal": 8.6}, "2 THz": {"by_the_defects": 61, "by_their_mass_alone": 4.6, "by_their_bonds_alone": 51, "in_the_pure_crystal": 19}, "3 THz": {"by_the_defects": 36, "by_their_mass_alone": 3.3, "by_their_bonds_alone": 31, "in_the_pure_crystal": 14}}}, "lowest_resonance": "none up to 3.7 THz, below which over 90% of the pure crystal's heat is carried", "the_guest's_neighbours": [{"to": "4 Sb", "distance_Å": 2.71, "stretching_constant_eV_per_Å2": 4.5}], "Al's_neighbours_in_the_pure_crystal": [{"to": "4 Sb", "distance_Å": 2.68, "stretching_constant_eV_per_Å2": 5.0}], "principal_stiffnesses_against_moving_that_atom_alone_eV_per_Å2": {"Mn": [6.5, 6.5, 6.5], "Al in the pure crystal": [8.2, 8.2, 8.2]}}, "PBEsol": {"mean_conductivity_at_300_K_without_free_carriers_W_per_m_K": {"pure": 40.7, "1e17 per cm³": 40.6, "1e18 per cm³": 40.2, "1e19 per cm³": 36.6, "1e20 per cm³": 23.9, "1e21 per cm³": 10.2}, "defects_per_cm3_that_lower_it_by": {"a tenth": 1e+19, "half": 1.7e+20}, "with_1e20_defects_per_cm3": {"fall_at_300_K_percent": 41, "added_thermal_resistivity_at_300_K_m_K_per_kW": 17, "conductivity_at_300_K_with_part_of_the_scattering_W_per_m_K": {"the change of mass alone": 37.6, "the change of the bonds alone": 25.5}, "other_conductivities_W_per_m_K": {"at 200 K": {"pure": 68.7, "with_defects": 34.1}, "at 400 K": {"pure": 28.0, "with_defects": 18.4}, "at 600 K": {"pure": 16.6, "with_defects": 12.4}, "with boundaries that limit free paths to 20 nm, at 300 K": {"pure": 5.02, "with_defects": 3.87}, "with boundaries that limit free paths to 100 nm, at 300 K": {"pure": 12.2, "with_defects": 7.82}, "with boundaries that limit free paths to 1000 nm, at 300 K": {"pure": 25.9, "with_defects": 14.8}}, "below_which_half_of_the_heat_is_carried_by_relaxation_times_at_300_K": {"frequency_THz": {"pure": 1.3}, "free_path_nm": {"pure": 400}}, "mean_scattering_rates_of_phonons_at_300_K_per_ns": {"0.5 THz": {"by_the_defects": 0.073, "by_their_mass_alone": 0.0046, "by_their_bonds_alone": 0.067, "in_the_pure_crystal": 1.7}, "1 THz": {"by_the_defects": 2.4, "by_their_mass_alone": 0.11, "by_their_bonds_alone": 1.9, "in_the_pure_crystal": 3.1}, "1.5 THz": {"by_the_defects": 70, "by_their_mass_alone": 2.0, "by_their_bonds_alone": 43, "in_the_pure_crystal": 17}, "2 THz": {"by_the_defects": 46, "by_their_mass_alone": 4.3, "by_their_bonds_alone": 42, "in_the_pure_crystal": 35}, "3 THz": {"by_the_defects": 12, "by_their_mass_alone": 1.2, "by_their_bonds_alone": 11, "in_the_pure_crystal": 35}}}, "lowest_resonance": "none up to 3.3 THz, below which over 90% of the pure crystal's heat is carried", "the_guest's_neighbours": [{"to": "4 Sb", "distance_Å": 2.65, "stretching_constant_eV_per_Å2": 4.9}], "Al's_neighbours_in_the_pure_crystal": [{"to": "4 Sb", "distance_Å": 2.67, "stretching_constant_eV_per_Å2": 5.0}], "principal_stiffnesses_against_moving_that_atom_alone_eV_per_Å2": {"Mn": [6.8, 6.8, 6.9], "Al in the pure crystal": [7.9, 7.9, 7.9]}}}, "structure": {"host": {"cell_in_Å": {"r²SCAN": {"a": 6.184}, "PBEsol": {"a": 6.169}}, "sites_in_r²SCAN": [["Al", "4a", 0.0, 0.0, 0.0], ["Sb", "4c", 0.25, 0.25, 0.25]], "starting_structure": "a measured one from the Crystallography Open Database"}, "the_guest's_place_in_r²SCAN_as_fractions_of_the_cell": [0.0, 0.0, 0.0], "nearby_atoms_in_r²SCAN_in_Å_from_the_guest_with_x_along_a_and_y_in_the_plane_of_a_and_b": [["Mn", 0.0, 0.0, 0.0], ["Sb", 1.56, 1.56, 1.56], ["Sb", -1.56, -1.56, 1.56], ["Sb", -1.56, 1.56, -1.56], ["Sb", 1.56, -1.56, -1.56], ["Al", 3.09, 3.09, 0.03], ["Al", -3.09, -3.09, 0.03], ["Al", -3.09, 0.03, -3.09], ["Al", -0.03, 3.09, -3.09], ["Al", 3.09, 0.03, 3.09], ["Al", -0.03, -3.09, 3.09], ["Al", 3.09, -3.09, -0.03], ["Al", 0.03, -3.09, -3.09], ["Al", 3.09, -0.03, -3.09], ["Al", -3.09, 3.09, -0.03], ["Al", -3.09, -0.03, 3.09], ["Al", 0.03, 3.09, 3.09]]}, "notes": {"on all the methods": ["These values are for this defect alone, spread at random, with no clusters or precipitates. The higher concentrations may be far more than the crystal can dissolve.", "A charged defect comes with free carriers or with other defects that balance its charge, and their own scattering is left out, as is any heat that carriers conduct. For a shallow dopant, the free carriers can scatter more than the dopant does.", "The charge's pull on the ions is included only within the supercell. In 16 tests in r²SCAN, carrying it on to 11 Å by Coulomb's law typically raised the added resistivity by about 10% (from −4 to +21%), so it's probably a little low here, unless other charges screen that pull. The rates at the lowest frequencies typically rose by half, and at most nearly threefold, while some others fell. In 56 more tests it moved the lowest resonance by over 10% in about a tenth, and at most by a factor of two.", "Scattering by the defect's spin, or by its hopping between equivalent distortions, is left out.", "In r²SCAN the defect has less symmetry in the small supercell than in the large one. So where HSE06 and PBEsol split neighbours or stiffnesses that are alike in r²SCAN, that's probably their small supercell's doing.", "Spin–orbit coupling is left out.", "In r²SCAN, the added resistivity at 1e20 per cm³ changes by 0.77% without the finest mesh of wavevectors, by relaxation times, and by 5% if the second neighbours' own force constants come from the strain alone.", "The pure crystal's own force constants and scattering rates were calculated once beforehand, in 218 core-hours, which the runs below leave out.", "VASP prints its BRMIX warning once in a charged cell's first, rough run, since that starts from neutral atoms' density. That one is harmless."], "on r²SCAN": ["Left free, it lost some of the symmetry of r²SCAN's structure in the small supercell, but gained under 1 meV by that. The single k-point lacks that symmetry too and is the likely cause, so it was relaxed again with the symmetry held, and that is the structure used."], "on PBEsol": ["Left free, it lost some of the symmetry of r²SCAN's structure in the small supercell, but gained only 1 meV by that. The single k-point lacks that symmetry too and is the likely cause, so it was relaxed again with the symmetry held, and that is the structure used."]}, "run_times": ["r²SCAN relaxation in VASP, 6 runs (64 to 216 atoms): 1,132 to 5,331 s each on 32 vCPUs (AMD EPYC, Intel Xeon).", "r²SCAN relaxation in VASP (64 atoms): 494 s on 16 vCPUs (AMD EPYC).", "r²SCAN force constants in VASP (64 atoms): 1,741 s on 16 vCPUs (Intel Xeon).", "the change in the force constants, and the supercell's stability, 4 runs: 2 to 3 s each on 4 vCPUs (AMD EPYC, Intel Xeon).", "r²SCAN force constants in VASP, 2 runs (216 atoms): 3,662 to 4,917 s each on 32 vCPUs (AMD EPYC, Intel Xeon).", "the T-matrix, and the Boltzmann equation in phono3py, 3 runs: 232 to 545 s each on 16 vCPUs (AMD EPYC, Intel Xeon).", "the scattering's phase shifts, for any resonances, 3 runs: 60 to 86 s each on 16 vCPUs (AMD EPYC, Intel Xeon).", "HSE06 relaxation in VASP (64 atoms): 633 s on 32 vCPUs (AMD EPYC).", "HSE06 single point, with the orbitals' phases, in VASP (64 atoms): 375 s on 32 vCPUs (AMD EPYC).", "HSE06 force constants in VASP (64 atoms): 1,667 s on 32 vCPUs (AMD EPYC).", "PBEsol relaxation in VASP, 2 runs (64 atoms): 233 to 702 s each on 16 vCPUs (AMD EPYC).", "PBEsol force constants in VASP (64 atoms): 421 s on 16 vCPUs (AMD EPYC)."]}